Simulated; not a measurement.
{"formula": "YCrIrO6", "space_group": "P-31c", "property": "Bader charges", "method": {"name": "r²SCAN+U (U = 1 eV on Cr), with Bader's analysis of the density", "program": "our DFT code", "known_error": "In our tests on over 100 crystals, our DFT code's and VASP's mean charges of an element differed by 0.01 e in the median, and by about 0.3 e at most, in perchlorates, where our DFT code's match a calculation with all the electrons."}, "notes": ["A Bader charge is not an oxidation state: in a salt it's usually smaller, and in an alloy it also counts how the atoms share the space.", "Our own script averages the atoms' charges, and gives any maximum of the density on a bond between two like atoms of a non-metal or metalloid to those atoms.", "The values leave out spin–orbit coupling.", "The remaining notes are on the crystal's structure and ground state.", "The magnetic orders were compared without spin–orbit coupling, which is strong on Ir, and can change which is lowest.", "r²SCAN+U can choose the wrong magnetic order, or give one to a crystal that really has none."], "caution": "The crystal's structure or ground state is in some doubt; see the notes after the results.", "values": {"mean_charges_e": {"Y": 2.34, "Cr": 1.95, "Ir": 2.22, "O": -1.09}, "mean_basin_volumes_Å3": {"Y": 12.8, "Cr": 7.3, "Ir": 10.7, "O": 12.9}}, "structure": {"cell": {"a": 5.083, "c": 9.688}, "sites": [["Y", "2b", 0, 0, 0], ["Cr", "2c", "1/3", "2/3", 0.25], ["Ir", "2d", "2/3", "1/3", 0.25], ["O", "12i", 0.0027, 0.3631, 0.6405]], "relaxed_in": "r²SCAN+U (U = 1 eV on Cr)", "starting_structure": "a calculated one from the Open Quantum Materials Database"}, "ground_state": {"method": "r²SCAN+U", "program": "our DFT code", "energy_above_hull_meV_per_atom": 46, "magnetic_order": "antiferromagnetic"}, "notes_on_the_results": {"notes": ["The remaining notes are on the crystal's structure and ground state.", "The crystal has moments on Ir, which has no U, and in our tests on such compounds the gap in r²SCAN+U was typically a third of HSE06's."]}, "run_times": {"this_property": ["Our DFT code, r²SCAN+U single point with Bader charges (18 atoms, 256 k-points, spin-polarised): 43 s on 16 vCPUs (AMD EPYC)."]}}